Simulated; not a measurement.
{"formula": "SrPb2Br6", "space_group": "R-3m", "property": "band gap", "method": {"name": "HSE06, without phonons or spin–orbit coupling, but for the values that name the coupling", "program": "dft", "known_error": "In our tests on 56 compounds of Tl, Pb or Bi, HSE06 without spin–orbit coupling missed the measured gap by 0.5 eV on average, and was usually too wide."}, "notes": ["HSE06's band edges were sought on its k-mesh, at points where the ground state's bands lie at or near their edges, and where its own levels pointed to a narrower gap. So a place that symmetry doesn't fix is usually taken from those bands, and is only rough.", "The change that spin–orbit coupling makes to the gap is from HSE06 made self-consistent with it.", "If this is a halide perovskite, its gap with the coupling is far too narrow: in our tests by 0.5 eV with germanium, and in static cubic cells by 1.1 to 2.1 with tin and 1.5 with lead.", "Coordinates of k are in the reciprocal axes of the conventional cell."], "structure": {"cell": {"a": 4.469, "c": 55.456}, "sites": [["Sr", "3a", 0, 0, 0], ["Pb", "6c", 0, 0, 0.4444], ["Br", "6c", 0, 0, 0.0818], ["Br", "6c", 0, 0, 0.1929], ["Br", "6c", 0, 0, 0.3045]], "relaxed_in": "r²SCAN+rVV10", "starting_structure": "a calculated one, made by putting other elements into a structure from the Materials Project or the Crystallography Open Database and relaxing it with the learned potential PET-OMat"}, "values": {"band_gap_eV": 3.33, "gap_type": "indirect", "valence_top_at": "near k = (0.33, 0.33, 0)", "conduction_bottom_at": "Γ", "least_direct_gap_eV": 3.54, "least_direct_gap_at": "Γ", "band_gap_with_spin_orbit_eV": 2.79, "least_direct_gap_with_spin_orbit_eV": 2.97}, "ground_state": {"method": "r²SCAN+rVV10", "program": "dft", "energy_above_hull_meV_per_atom": 49, "band_gap_eV": 2.83, "band_gap_with_spin_orbit_eV": 2.31, "magnetic_order": "none"}, "notes_on_the_results": {"notes": ["The remaining notes are on the crystal's structure and ground state.", "Another structure of this formula, one from Alexandria in space group C2/m, lies 20 meV per atom below the crystal."]}, "run_times": {"this_property": ["HSE06 single point with band energies, 2 runs (9 atoms): 7 s (16 k-points, bands at 1 k-point) and 21 s (25 k-points, bands at 4 k-points) on 16 vCPUs.", "HSE06+SOC single point with band energies (9 atoms, 16 k-points, bands at 1 k-point): 33 s on 16 vCPUs (AMD EPYC).", "Together these used 16 vCPU-minutes."]}}